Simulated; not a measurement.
{"formula": "GaTiSnCl6", "space_group": "C2", "property": "magnetic ground state among collinear orders", "method": {"name": "r²SCAN+U+rVV10 (U = 1.4 eV on Ti)", "program": "dft", "known_error": "On oxides and halides with a U in our tests, it told rightly whether a magnet has a net moment or is an antiferromagnet in 158 of 184, missed measured ordered moments by 0.3 μB on average, and gave an order to 10 of 11 that really have none. Its competing phases and elements may have used any of our builds. Put on one zero, their energies agreed within 0.13 meV per atom in nine of ten, but about one magnetic run in fifty ended in another state."}, "notes": ["The moments are spins alone, and a site's is that within a sphere whose radius is about 0.4 of its atom's shortest bond.", "The values with spin–orbit coupling rest on a further run, with no atom moved and the spins started along c. All the others leave it out.", "In our tests on five chlorides and bromides, the gap in r²SCAN with a U was up to 1.5 eV too narrow.", "A U can give moments to a compound with one d electron that really has none, as it does the metal SrVO₃, and VO₂, whose ions really pair.", "With a U, an order of the d orbitals can distort a crystal far more than it really does."], "caution": "Some of these results are doubtful; see the notes after them.", "values": {"magnetic_order": "ferromagnetic", "kind_of_order_is_decided_in_this_method": false, "net_moment_μB_per_formula_unit": 1.0, "magnetisation_T": 0.047, "site_moments_μB": {"Ti": 0.83}, "with_spin_orbit": {"sizes_of_spin_moments_μB": {"Ti": 0.83}, "net_spin_moment_μB_per_formula_unit": 1.0}, "without_it_on_the_same_k_points": {"sizes_of_spin_moments_μB": {"Ti": 0.83}, "net_spin_moment_μB_per_formula_unit": 1.0}, "list_of_orders": [{"order": "parallel spins", "energy_meV_per_magnetic_atom": 0}, {"order": "spins opposed in all of the Ti–Ti pairs at 6.08 Å and none at 6.64 Å", "energy_meV_per_magnetic_atom": 0.2}, {"order": "spins opposed in none of the Ti–Ti pairs at 6.08 Å and half at 6.64 Å", "energy_meV_per_magnetic_atom": 0.3}, {"order": "spins opposed in all of the Ti–Ti pairs at 6.08 Å and half at 6.64 Å", "energy_meV_per_magnetic_atom": 0.6}]}, "structure": {"cell": {"a": 7.357, "b": 11.058, "c": 6.077, "beta": 91.56}, "sites": [["Ga", "2a", 0, 0, 0], ["Ti", "2b", 0, 0.3227, 0.5], ["Sn", "2b", 0, 0.6714, 0.5], ["Cl", "4c", 0.1461, 0.4861, 0.7252], ["Cl", "4c", 0.1669, 0.1682, 0.723], ["Cl", "4c", 0.2371, 0.3212, 0.2442]], "relaxed_in": "r²SCAN+U+rVV10 (U = 1.4 eV on Ti)", "starting_structure": "a calculated one from the Alexandria database"}, "ground_state": {"method": "r²SCAN+U+rVV10", "program": "dft", "energy_above_hull_meV_per_atom": 85}, "notes_on_the_results": {"notes": ["By their coarse meshes of k-points, the list's energies can be several meV off.", "The lowest orders that were compared lie within 1 meV per magnetic atom of each other, so in this method the crystal would order only below about 10 K, if at all, unless other pairs of spins couple more strongly.", "The crystal's relaxation began in space group P312 with 9 atoms in the primitive cell, and didn't keep that symmetry.", "The magnetic order is undecided, since the lowest states are too close to rank with confidence. One of them has opposed spins and no net moment, and the values are for another.", "This is the lowest state found from 11 collinear starts. The list's distances and energies, per Ti, are from rougher runs with fewer k-points, on the structure relaxed from parallel spins. With the full k-points, and relaxed only where that promised a gain, the best other state lies 0.2 meV per Ti higher. The gap depends on the order: in r²SCAN+U+rVV10 and on the same k-points, another state, with opposed spins and no net moment, has a gap that is 0.16 eV wider. The list leaves out further states, from +0.9 up.", "The electrons with a U may settle in several states, and this is the lowest that a search found in this cell. The orbitals with a U have less symmetry than the starting structure, and the atoms were free to follow. A run that starts from free atoms' orbitals, with high parallel spins, ends instead in a metal. That lies 40 meV per atom above the lowest state that a search of the orbitals finds, with both on a starting guess that a learned potential had relaxed and DFT hadn't."]}}